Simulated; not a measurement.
{"property": "capture of carriers at a defect's level", "host": "α-Al₂O₃", "formula": "Al2O3", "space_group": "R-3c", "defect": "F on a site of O next to a vacancy of O", "symbol": "F_O–v_O", "level": "(+3/+2)", "method": "Every value is calculated by DFT, and not measured, in our plane-wave PAW DFT code. Each is under its method's name: the screened hybrid HSE06; DD-r²SCAN, which is r²SCAN with a share of 1/ε∞ = 0.322 of unscreened exact exchange; the middle-range hybrid HISS; or plain r²SCAN, whose gap is too narrow. The cell has 190 sites, on r²SCAN's lattice, with one mean-value k-point and smooth cutoffs centred on 510 eV (HSE06 and HISS) and 570 eV (DD-r²SCAN and r²SCAN). Each charge's start came from a search of many sites, shapes and spins in r²SCAN and HSE06, on an earlier build. HSE06 relaxed those starts. To find two states that a downhill path joins, one charge's structure is then given the other charge and relaxed. Each method relaxed both states at those spins, and followed each along the line through the minima, with closed shells kept unpolarised. Lower electronic states were searched for at both minima's structures, and not at the other points. The points take a looser SCF tolerance than the default, which moved a test's energy by under 0.2 meV. Where the carrier leaves its orbital on the defect, the difference of the two curves is extended as a straight line. Levels have Kumagai and Oba's correction (Phys. Rev. B 89, 195205), and count from that method's own band edges. The ions beyond the cell are added, as a second vibration that a point charge displaces, to the relaxation energies, Huang–Rhys factors, light, barriers and cross-sections. Cross-sections follow Alkauskas, Yan and Van de Walle (Phys. Rev. B 90, 075202), on each method's anharmonic curves. All take HSE06's electron–phonon coupling with the bands within 26 meV of the edge, uncorrected for the cell's charge, and a point charge's Sommerfeld factor at HSE06's harmonic mean mass. That analysis is by our own code. There is no spin–orbit coupling, dispersion term, vibrational entropy or narrowing of the gap by vibrations.", "lab_check": {"result": "This kind missed most of the marks that were set before it was compared with measurements. Only its levels passed. The figures are HSE06's, mostly for Si, Ge and GaN, and no gate oxide or silicon nitride was checked.", "levels": "Passed in HSE06 and DD-r²SCAN, and missed in the other two. 55 of 57 were found, and missed by 0.13 eV on average (10% of the gap), and by up to 0.67. DD-r²SCAN's missed by 0.13, HISS's by 0.18 and r²SCAN's by 0.28. Differences within a host missed by 0.14 eV, which is 90% of their mean size, though those over 0.2 eV had the right sign in 93% of pairs. The only three in oxides (Ga₂O₃ and ZnO) were all about 0.4 eV too shallow (34 to 71% of their depth). HSE06's gaps of GaN and AlN are 8% too narrow, and the other hybrids' 5 to 16% too wide. Oxides' gaps may be further off.", "relaxation_energies": "Missed. 20 were too large by 0.17 eV on average (53% of the measured mean), as an offset and not a factor, and the other hybrids' were larger still. In GaN about 0.07 eV of that comes from how the measured ones are defined. Changes within a host were good to 28%, and those over 0.1 eV had the right sign in 96% of pairs. Ten phonon energies were 37% too low, largely as they leave out the ions beyond the cell.", "light": "Missed. All 16 energies were too low, by 0.45 eV on average (17%; DD-r²SCAN's missed by 12% and HISS's by 11%) and by up to 1.3 in ZnO, though changes over 0.2 eV within a host all had the right sign. Ten widths in GaN were within 11% on average, but their order was unreliable.", "cross_sections": "Missed badly. 30 of 44 got a value. The 16 that release under three times their relaxation energy were off by a median factor of 10, and by up to 10⁵. The other 14 were off by a median factor of about 6,000, and by up to 10¹⁰ or more, nearly all too low, as were all 7 at attractive centres.", "barriers": "Missed. The cross-sections' own had a value for only 11, which missed by 0.02 eV on average, or as much as their size. Of the 16 classical barriers on the curves, 8 were under 0.1 eV, and the rest were 0.12 to 2.3 eV. So a high barrier or a small cross-section here doesn't show that the real capture is slow."}, "known_error": "A random sample, of 69 levels of 25 defects, was repeated in HSE06 in a cell about twice as large, at one k-point. In gaps over 2 eV the levels moved by 0.3% of the gap on average, the relaxation energies by 1.5% of their mean and the barriers by 5% of theirs. In narrower gaps those were 1.3%, 7% and 27%, the last mostly in a few cases. Cross-sections typically moved under twofold, but at worst by over 10⁵ (in Ge). By the later, fuller set of those repeats, about one in nine distances between the minima, and one in seven Huang–Rhys factors, moved by 10% or more. Searching 26 crossings in all coordinates changed their barriers by about 20% of their mean, and lowered 5 by over 0.1 eV. In a small cell, VASP's HSE06 repeated 172 sums of the two relaxation energies to 0.3% of their mean in the wider gaps, and to 0.5% in the narrower. In one more it ended in another electronic state, and was 55% higher. A barrier that rests on an extended curve is rough. Searching 61 defects again, with three times the random moves, found a lower state at 7 of their 183 stable charges (4%).", "definitions": "Q is the mass-weighted distance along the straight line from the higher charge's minimum (x = 0) to the lower's (x = 1). A charge's relaxation energy is its energy at the other's structure above its own minimum. Its phonon energy is from the cell's curvature along Q about that minimum, and its Huang–Rhys factor counts the phonons in its relaxation. A barrier on the curves is the least classical energy at which the two states meet, with the carrier at its band's edge. Tunnelling or a crossing off the line can make a real activation energy far lower, and a repulsive centre's field adds to it. Marcus's is (released − λ)²/4λ, for the mean relaxation energy λ, where the two are within twofold. A capture is inverted if it releases more than the final charge's relaxation energy. Light's energies are vertical ones, between the level and that band's edge. They're given where they lie in the gap and both charges keep the carrier on the defect, and don't show that it glows. A width is at half height, for a Gaussian. It takes one vibration along the line for all those in the cell, and so is narrower than they would give wherever soft and stiff ones both take part. A cross-section is for direct capture by many phonons alone, into one final structure, and is the coefficient over √(3kT/m), with the density-of-states mass. It leaves out capture through excited or hydrogen-like states, other vibrations, Auger capture and light, so a real one can be far larger. The carrier is taken to be in its band, though many oxides trap holes by themselves. A host's atom between the sites, with an empty site beside it, has sometimes just swung aside by about 1 Å, with its bonds whole. A small v is a vacancy.", "notes_with_values_in_HSE06_unless_they_name_another_method": ["Some of these results are doubtful; see the notes after them."], "band_gap_eV": {"HSE06": 8.11, "DD-r²SCAN": 10.15, "HISS": 9.45, "r²SCAN": 7.15}, "level_above_valence_band_eV": {"HSE06": 3.71, "DD-r²SCAN": 4.79, "HISS": 4.44, "r²SCAN": 2.83}, "distance_between_the_minima_u½Å": {"HSE06": 2.11, "DD-r²SCAN": 2.09, "HISS": 2.12, "r²SCAN": 2.09}, "longest_move_of_an_atom_Å": {"HSE06": 0.23, "DD-r²SCAN": 0.23, "HISS": 0.23, "r²SCAN": 0.23}, "part_of_each_relaxation_energy_from_ions_beyond_the_cell_eV": 0.39, "states": [{"charge": 3, "net_spin_μB": 0, "structure_in_HSE06": "One Al lies between the sites, with 6 O at 1.79 to 2.08 Å. One F lies on a 4-fold site of O, with 3 Al at 1.89 to 2.13 Å. A 4-fold site of O is empty, 3.15 Å from the Al and 2.64 Å from the F. A 6-fold site of Al is empty, 1.48 Å from the Al and 2.11 Å from the F. The two empty sites are 1.97 Å apart. Those two atoms are 3.29 Å apart.", "relaxation_energy_eV": {"HSE06": 1.74, "DD-r²SCAN": 1.82, "HISS": 1.85, "r²SCAN": 1.7}, "phonon_energy_meV": {"HSE06": 51, "DD-r²SCAN": 53, "HISS": 53, "r²SCAN": 51}, "Huang_Rhys_factor": {"HSE06": 30.0, "DD-r²SCAN": 31.0, "HISS": 31.0, "r²SCAN": 29.0}}, {"charge": 2, "net_spin_μB": 1, "structure_in_HSE06": "One Al lies between the sites, with 6 O at 1.79 to 2.09 Å. One F lies on a 4-fold site of O, with 3 Al at 1.89 to 2.09 Å. A 4-fold site of O is empty, 3.16 Å from the Al and 2.63 Å from the F. A 6-fold site of Al is empty, 1.48 Å from the Al and 2.11 Å from the F. The two empty sites are 1.97 Å apart. Those two atoms are 3.28 Å apart.", "relaxation_energy_eV": {"HSE06": 1.69, "DD-r²SCAN": 1.75, "HISS": 1.77, "r²SCAN": 1.67}, "phonon_energy_meV": {"HSE06": 50, "DD-r²SCAN": 52, "HISS": 52, "r²SCAN": 50}, "Huang_Rhys_factor": {"HSE06": 29.0, "DD-r²SCAN": 30.0, "HISS": 30.0, "r²SCAN": 29.0}}], "electron_capture": {"reaction": "F_O–v_O(+3) + e⁻ → F_O–v_O(+2)", "centre": "attractive", "energy_released_eV": {"HSE06": 4.4, "DD-r²SCAN": 5.36, "HISS": 5.01, "r²SCAN": 4.32}, "barrier_rests_on_an_extended_curve_in": "HSE06, HISS and r²SCAN", "Marcus's_barrier_eV": {"HSE06": 1.05, "DD-r²SCAN": 1.79, "HISS": 1.41, "r²SCAN": 1.03}, "emitted_light_eV": {"HSE06": 2.71, "DD-r²SCAN": 3.61, "HISS": 3.23, "r²SCAN": 2.65}, "its_width_at_0_K_eV": {"HSE06": 0.75, "DD-r²SCAN": 0.77, "HISS": 0.78, "r²SCAN": 0.75}, "absorbed_light_that_frees_the_carrier_eV": {"HSE06": 6.14, "DD-r²SCAN": 7.18, "HISS": 6.86, "r²SCAN": 6.02}, "doubts_on_the_cross_section": "An attractive centre often captures much faster through its hydrogen-like states.", "direct_multiphonon_cross_section_at_300_K_cm²": {"HSE06": 1.3e-21, "DD-r²SCAN": "under 1e-24", "HISS": 2e-24, "r²SCAN": 2.6e-21}, "in_HSE06": {"coupling_eV_per_u½Å": 0.15, "coupling_taken_at": "F_O–v_O(+2)", "Sommerfeld_factor_at_300_K": 30.0, "coefficient_at_300_K_cm³_per_s": 2.5e-14, "cross_section_cm²": {"150 K": 5e-22, "450 K": 8.4e-21}, "its_activation_energy_near_300_K_eV": 0.09}}, "hole_capture": {"reaction": "F_O–v_O(+2) + h⁺ → F_O–v_O(+3)", "centre": "repulsive", "energy_released_eV": {"HSE06": 3.71, "DD-r²SCAN": 4.79, "HISS": 4.44, "r²SCAN": 2.83}, "Marcus's_barrier_eV": {"HSE06": 0.58, "DD-r²SCAN": 1.26, "HISS": 0.95, "r²SCAN": 0.2}, "emitted_light_eV": {"HSE06": 1.97, "DD-r²SCAN": 2.97, "HISS": 2.58, "r²SCAN": 1.13}, "its_width_at_0_K_eV": {"HSE06": 0.77, "DD-r²SCAN": 0.8, "HISS": 0.81, "r²SCAN": 0.76}, "absorbed_light_that_frees_the_carrier_eV": {"HSE06": 5.4, "DD-r²SCAN": 6.54, "HISS": 6.21, "r²SCAN": 4.5}, "doubts_on_the_cross_section": "A point charge overstates the repulsion of so heavy or weakly screened a carrier.", "direct_multiphonon_cross_section_at_300_K_cm²": {"HSE06": "under 1e-24", "DD-r²SCAN": "under 1e-24", "HISS": "under 1e-24", "r²SCAN": 2.8e-22}, "in_HSE06": {"coupling_eV_per_u½Å": 0.018, "coupling_taken_at": "F_O–v_O(+3)", "Sommerfeld_factor_at_300_K": 5.9e-06}}, "agreement_between_methods": {"the_level_lies": {"in the gap's lower half": "HSE06, DD-r²SCAN, HISS and r²SCAN"}, "the_lower_barrier_on_the_curves_is": {"the hole's": "HSE06, DD-r²SCAN, HISS and r²SCAN"}, "the_electron's_capture_is": {"inverted": "HSE06, DD-r²SCAN, HISS and r²SCAN"}, "the_hole's_capture_is": {"inverted": "HSE06, DD-r²SCAN, HISS and r²SCAN"}, "range_of_λ_among_the_hybrids_as_percent_of_its_mean": 5}, "atoms_in_HSE06": {"orbital_that_takes_the_carrier": "By Löwdin's projections at x = 0.5 and one k-point, which can make like atoms differ, it has 26% on Al5 (mostly p), 25% on Al4 (mostly p) and 12% on Al6 (mostly p), and 2% on the half of the atoms that is furthest from the defect.", "bonds_and_near_distances_that_change_most_Å_from_+3_to_+2": ["Al4–Al5 3.697 → 3.309", "Al6–Al4 3.894 → 3.567", "Al6–Al5 3.164 → 2.937", "Al4–O12 1.805 → 1.951", "O11–Al5 1.790 → 1.909", "O8–Al8 2.155 → 2.058", "Al6–O9 1.757 → 1.817", "O8–Al7 1.949 → 1.892", "Al9–O10 2.070 → 2.017"], "shortest_distances_between_a_vacancy's_neighbours_Å": ["Al–Al 3.16 → 2.94 (2.79 in the perfect crystal)", "Al–Al 3.42 → 3.35 (2.79 in the perfect crystal)", "Al–Al 3.70 → 3.31 (3.22 in the perfect crystal)", "Al–Al 3.89 → 3.57 (3.50 in the perfect crystal)", "Al–Al 4.28 → 4.18 (2.65 in the perfect crystal)", "Al–Al 4.79 → 4.62 (3.50 in the perfect crystal)"], "columns": "atom | place at x = 0, in Å from the defect's middle | move to x = 1, in Å | moments at x = 0 and 1, in μB | Bader charges likewise", "nearest_atoms": ["Al1 | -0.23 -0.32 -1.79 | 0.01 0.01 0.00 | 0.00 0.01 | 2.58 2.58", "F1 | 1.37 -0.32 1.09 | 0.00 0.01 -0.01 | 0.00 0.01 | -0.93 -0.94", "O1 | 0.56 -1.80 -1.17 | 0.00 0.00 -0.01 | 0.00 0.00 | -1.72 -1.72", "O2 | 0.68 1.09 -1.14 | 0.03 0.01 -0.03 | 0.00 0.01 | -1.72 -1.73", "O3 | -1.92 -0.19 -1.18 | 0.02 -0.01 0.00 | 0.00 0.02 | -1.72 -1.73", "Al2 | 2.17 1.09 0.12 | 0.00 0.01 0.00 | 0.00 0.01 | 2.60 2.60", "Al3 | 2.26 -1.78 1.92 | -0.02 0.01 0.00 | 0.00 0.00 | 2.60 2.59", "O4 | -0.93 -1.47 1.14 | -0.01 -0.06 -0.01 | 0.00 0.03 | -1.70 -1.71", "O5 | -1.02 -1.58 -3.18 | 0.00 -0.01 -0.01 | 0.00 0.00 | -1.73 -1.73", "O6 | -0.91 1.04 -3.21 | 0.00 0.00 0.00 | 0.00 0.00 | -1.74 -1.74", "O7 | 1.31 -0.37 -3.20 | 0.01 0.00 -0.01 | 0.00 0.00 | -1.73 -1.74", "Al4 | -2.80 1.05 0.01 | 0.19 -0.01 0.13 | 0.00 0.23 | 2.57 2.34", "Al5 | -0.10 2.63 1.99 | -0.09 -0.15 -0.10 | 0.00 0.24 | 2.57 2.17", "Al6 | -0.22 -0.49 2.49 | -0.03 0.08 -0.10 | 0.00 0.13 | 2.58 2.54", "O8 | 0.48 1.12 3.03 | 0.02 0.01 0.08 | 0.00 0.04 | -1.71 -1.77", "O9 | 0.77 -1.75 3.21 | -0.02 0.04 -0.03 | 0.00 0.00 | -1.73 -1.72", "O10 | 1.41 2.52 1.00 | 0.01 0.00 0.00 | 0.00 0.02 | -1.71 -1.72", "Al7 | 2.17 1.04 3.99 | 0.00 0.01 0.01 | 0.00 0.00 | 2.59 2.59", "O11 | 0.58 3.72 3.23 | -0.05 -0.04 -0.05 | 0.00 0.00 | -1.73 -1.73", "O12 | -4.12 1.03 -1.22 | 0.06 0.02 0.05 | 0.00 0.00 | -1.73 -1.72", "Al9 | 2.24 3.85 2.35 | -0.05 -0.03 -0.01 | 0.00 0.00 | 2.59 2.59"]}, "curves_in_HSE06": {"columns": "x | Q in u½Å | the cell's energy in eV above its own minimum, of F_O–v_O(+3) | of F_O–v_O(+2). Brackets mark a point that the curve leaves out, as one charge's electrons are changing their state there or before it, and a dash one that wasn't obtained.", "points": ["-1.34 | -2.82 | 2.609 | –", "-0.99 | -2.09 | 1.406 | (4.812)", "-0.65 | -1.38 | 0.606 | 3.441", "-0.32 | -0.67 | 0.143 | 2.234", "0.00 | 0.00 | 0.000 | 1.298", "0.25 | 0.53 | 0.086 | 0.736", "0.50 | 1.05 | 0.342 | 0.330", "0.75 | 1.58 | 0.763 | 0.083", "1.00 | 2.11 | 1.346 | 0.000", "1.32 | 2.79 | 2.334 | 0.143", "1.66 | 3.50 | 3.626 | 0.604", "2.01 | 4.23 | 5.164 | 1.403", "2.37 | 4.98 | (6.936) | 2.601"]}, "host_crystal": {"primitive_cell_Å": ["-4.7596 0.0000 0.0000", "2.3798 -4.1219 0.0000", "-2.3798 1.3740 4.3321"], "supercell_matrix": [[-2, -3, -1], [0, 2, -1], [3, 0, -1]], "nearest_image_Å": 12.7, "means_over_directions_in_r²SCAN": {"optical_permittivity": 3.1, "static_permittivity": 10.1, "mean_longitudinal_optical_phonon_meV": 108}, "masses_of_one_band_and_valley_in_HSE06": {"electron": {"density_of_states": 0.38, "harmonic_mean": 0.38}, "hole": {"density_of_states": 2.1, "harmonic_mean": 0.9}}}, "notes_on_the_results": {"notes_with_values_in_HSE06_unless_they_name_another_method": ["This F_O–v_O(+2) lies 0.46 eV above the lowest that was found at that charge, and so is metastable. The level between the two charges' lowest states is at 3.25 eV from the valence band's edge.", "In the search for starts this pair at +3 and +2 lay above its separated parts at every Fermi level, so there it isn't bound, and would last only while they can't move."]}, "run_times": ["HSE06 relaxation and search for lower electronic states in our DFT code, 4 runs (189 atoms): 21 to 25 s each on one H100.", "HSE06 in our DFT code: both charges' relaxations, the points of both curves, and the searches for lower electronic states (189 atoms): 128 s on one H100.", "HSE06 relaxation of the perfect supercell, and band edges in the primitive cell, in our DFT code (190 atoms): 22 s on one H200.", "HSE06 electron–phonon couplings with the band edges in our DFT code (189 atoms): 105 s on one H100.", "DD-r²SCAN in our DFT code: both charges' relaxations, the points of both curves, and the searches for lower electronic states (189 atoms): 226 s on one H100.", "DD-r²SCAN relaxation of the perfect supercell, and band edges in the primitive cell, in our DFT code (190 atoms): 15 s on one H100.", "HISS in our DFT code: both charges' relaxations, the points of both curves, and the searches for lower electronic states (189 atoms): 206 s on one H100.", "HISS relaxation of the perfect supercell, and band edges in the primitive cell, in our DFT code (190 atoms): 28 s on one H200.", "r²SCAN in our DFT code: both charges' relaxations, the points of both curves, and the searches for lower electronic states (189 atoms): 739 s on 32 vCPUs (AMD EPYC 9755).", "r²SCAN relaxation of the perfect supercell, and band edges in the primitive cell, in our DFT code (190 atoms): 20 s on 32 vCPUs (Intel Xeon)."]}